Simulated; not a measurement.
{"material": "amorphous SiO₂/largely crystalline HfO₂ with an oxide layer of 50% Be and 50% V", "family": "dipole layers between amorphous silica and largely crystalline hafnia", "design": {"dopant": "V", "codopant": "Be", "share": 50}, "added_cations_1e14_per_cm2": {"Be": 3.63, "V": 3.63}, "method": "Learned potentials made this structure. NEP89 quenched the two films, and PET-MAD relaxed them, and then, with every mass set to 25 u, melted the middle of the stack at 5000 K, held it at 3200 K for 4.5 ps, cooled it to 1400 K in 9 ps and then to 100 K, and relaxed it. r²SCAN at 500 eV (PAW, Γ point, dipole correction) then relaxed it for up to 12 steps, towards 0.12 eV/Å. Atoms tagged 0 stayed where the potentials put them, and those tagged 2 moved as one body. The undoped stacks' and crystalline oxides' values were calculated beforehand in the DFT code, with the same PAW files. A threshold shift is the vacuum step of a blank, which is the same stack with a layer of HfO₂, less this stack's.", "check_against_measurements": "This method missed its check: for six elements, differences between mean shifts were 0.32 V off, where 0.25 was allowed and predicting no change gives 0.44. That supports a large change's direction, and not its size. The other quantities are unchecked. No measured shift was compared for Be. No measured shift was compared for V.", "limits": "There is no silicon channel, gate metal or fixed charge, and the layer was put at the interface by hand. The potentials have no explicit long-range electrostatics. PET-MAD's energies favour large dipoles more than r²SCAN's do, so it probably exaggerates differences between layers. The slab's free faces can set its gap. The melt's height is fixed by an assumed volume for each oxide, which the added thickness mostly repeats.", "note": "This is one small glass. Its step scatters from glass to glass by 0.6 to 1.2 V, depending on the layer, so only the mean of many is a prediction. A state's shares are as the DFT code divides it among the atoms, and another division would give other shares.", "zero_of_the_shifts": "The blank only adds HfO₂ to HfO₂, which should shift nothing, yet its vacuum step lies 0.26 ± 0.05 V from that of the stack with no layer, for an unknown cause. So the zero of these shifts is unsure by about that much, and those from the blank were mostly more negative than the measured ones.", "threshold_shift_of_all_cells_V": {"mean": 0.004, "standard_error": 0.084, "cells": 123, "mean_from_the_stack_with_no_layer": 0.261}, "r2SCAN": {"vacuum_step_hafnia_less_silica_eV": -2.426, "slab_gap_eV": 2.548, "highest_filled_state_shares": {"O": 0.93, "Si": 0.04, "Hf": 0.0, "V": 0.0, "Be": 0.02}, "lowest_empty_state_shares": {"O": 0.28, "Si": 0.0, "Hf": 0.03, "V": 0.69, "Be": 0.0}, "threshold_shift_V": 1.679, "largest_force_left_eV_per_angstrom": 0.091, "dopants": {"Be": {"effective_coordination_number": 2.97, "oxygen_bond_angstrom": 1.541, "share_of_its_oxygens_on_Si": 0.09, "share_of_its_oxygens_on_Hf": 0.82}, "V": {"effective_coordination_number": 3.71, "oxygen_bond_angstrom": 1.7, "share_of_its_oxygens_on_Si": 0.07, "share_of_its_oxygens_on_Hf": 0.67}}, "Si_O_Si_bridges": 47, "oxygens_on_one_Si": 2, "O_O_bonds": 0}, "structure_from_the_learned_potentials": {"cell_angstrom": [10.5, 10.5, 29.0], "elements": "O Si Si O Si Si O O O O O O O O Si Si O Si O O Si O Si O O O O O O O O O Si Si Si Si O Si O O O O O O O O O Si Si Si O O Si O Si Si Si O O Si O Si O O O O O O O O Si O O O O Hf O Hf Hf O O Hf O O Hf O O O O O O O O O Hf O O O O Hf Hf O Hf Hf Hf O O Hf O Hf O O Hf Hf Hf O Hf O Hf Hf O Hf O O O O O O O O O O O O Hf O O Hf O O Hf Hf O O O O O V V O Be Be O O Be O Be V O O O O O V O O", "tags": "0011110101001001111010101000011110000011100111111000010001011110000010012121122121112112222211121212122112222122222112121111111221211112222112121111111111111111111111", "positions_angstrom": [[3.792, 8.636, 7.783], [7.759, 6.128, 6.05], [9.804, 1.076, 9.519], [5.202, 9.706, 12.265], [0.015, 8.702, 9.064], [1.411, 8.753, 11.944], [2.529, 9.743, 5.854], [3.962, 5.36, 9.963], [0.84, 8.974, 7.658], [9.647, 7.348, 9.08], [9.82, 1.981, 8.186], [0.315, 0.647, 6.166], [0.885, 8.588, 10.426], [5.934, 2.507, 5.76], [5.158, 8.145, 8.525], [5.86, 0.646, 11.952], [8.002, 3.474, 11.948], [3.217, 1.071, 9.224], [4.688, 1.705, 12.258], [5.305, 6.587, 8.142], [0.804, 1.259, 12.088], [7.894, 6.068, 7.661], [4.718, 5.323, 11.41], [7.062, 10.428, 5.714], [6.528, 3.07, 9.742], [6.581, 5.103, 5.602], [7.075, 1.338, 7.912], [5.059, 8.904, 5.477], [7.426, 7.683, 5.641], [5.023, 8.292, 10.105], [2.976, 8.399, 11.913], [6.162, 0.574, 10.357], [7.398, 4.155, 10.59], [0.003, 4.905, 6.189], [1.467, 10.311, 6.939], [2.9, 5.617, 5.983], [6.392, 8.9, 7.782], [5.436, 4.038, 6.068], [3.926, 4.07, 12.097], [4.767, 6.419, 12.553], [8.607, 1.503, 10.489], [0.161, 3.307, 6.036], [8.515, 2.015, 5.863], [6.299, 5.221, 11.01], [1.094, 10.231, 12.516], [0.629, 1.277, 10.454], [3.084, 2.391, 10.174], [8.45, 1.925, 12.051], [6.095, 1.631, 9.137], [7.073, 1.446, 6.294], [10.377, 5.223, 7.788], [4.625, 1.343, 8.491], [3.629, 8.592, 6.147], [8.644, 4.894, 9.829], [6.535, 8.962, 6.143], [9.963, 1.967, 6.566], [4.356, 5.309, 8.407], [2.043, 2.198, 12.531], [9.2, 5.596, 5.468], [3.427, 2.592, 11.76], [3.353, 10.311, 10.256], [4.153, 9.172, 11.143], [9.576, 10.015, 9.17], [1.372, 5.433, 5.515], [4.016, 4.548, 5.396], [2.956, 5.472, 7.609], [5.168, 4.098, 7.683], [2.117, 0.875, 8.013], [5.007, 0.444, 17.496], [3.246, 7.139, 5.576], [9.157, 5.873, 8.641], [7.257, 1.021, 12.703], [4.291, 7.466, 23.604], [0.12, 6.573, 18.933], [0.793, 10.28, 23.559], [6.027, 10.244, 19.386], [4.258, 9.077, 19.86], [0.793, 3.661, 22.069], [4.293, 8.912, 22.082], [4.119, 8.423, 16.406], [6.045, 5.076, 21.587], [2.644, 5.341, 19.486], [5.27, 5.718, 17.6], [0.83, 4.067, 19.934], [4.292, 3.66, 22.071], [9.4, 9.05, 17.916], [9.771, 1.322, 17.783], [6.045, 10.325, 21.597], [0.792, 5.026, 23.544], [7.79, 10.28, 23.558], [7.795, 5.027, 23.544], [2.543, 5.074, 21.588], [7.729, 4.013, 20.041], [2.259, 9.829, 17.793], [2.495, 0.315, 19.582], [7.79, 2.222, 23.6], [7.671, 0.895, 16.101], [7.79, 7.467, 23.602], [7.715, 6.478, 19.211], [6.042, 6.322, 23.174], [8.055, 2.434, 17.293], [4.29, 2.22, 23.602], [0.793, 8.914, 22.084], [0.702, 2.723, 18.246], [8.058, 9.528, 16.239], [2.543, 2.546, 21.787], [9.543, 7.799, 21.792], [7.792, 8.913, 22.083], [9.541, 10.326, 21.602], [6.082, 5.136, 19.396], [6.042, 7.799, 21.791], [2.542, 10.327, 21.6], [9.542, 6.321, 23.174], [9.541, 1.079, 23.183], [2.542, 6.322, 23.174], [0.796, 9.25, 19.87], [9.362, 5.174, 19.497], [0.792, 2.222, 23.599], [9.49, 0.055, 19.404], [6.042, 1.075, 23.181], [2.607, 7.219, 18.694], [0.887, 8.142, 18.09], [2.607, 1.934, 18.287], [3.252, 0.26, 15.304], [6.724, 8.7, 17.853], [6.349, 3.332, 18.011], [7.818, 9.122, 20.013], [9.541, 2.547, 21.788], [4.296, 10.278, 23.556], [5.066, 5.875, 15.165], [4.293, 5.026, 23.544], [4.459, 6.371, 19.977], [7.693, 6.304, 16.381], [0.698, 1.276, 19.796], [5.803, 7.348, 16.349], [9.543, 5.074, 21.586], [6.04, 2.547, 21.788], [7.791, 3.661, 22.07], [2.543, 7.8, 21.792], [4.223, 3.894, 19.702], [4.562, 2.426, 18.219], [2.542, 1.077, 23.182], [9.818, 6.035, 14.719], [0.792, 7.466, 23.603], [2.008, 4.561, 17.727], [8.108, 3.699, 15.622], [9.478, 3.873, 17.983], [2.316, 3.917, 16.078], [3.67, 10.045, 16.647], [7.162, 5.625, 13.826], [4.877, 4.894, 16.324], [7.779, 8.019, 18.878], [2.088, 4.985, 14.931], [1.12, 2.722, 16.15], [5.601, 6.012, 13.729], [0.754, 7.751, 13.057], [3.893, 7.658, 19.408], [0.085, 7.582, 14.673], [1.053, 7.728, 16.057], [6.734, 8.614, 15.179], [4.504, 1.129, 19.818], [9.893, 1.732, 12.764], [4.102, 3.524, 16.398], [8.196, 5.329, 15.107], [7.585, 0.984, 19.006], [9.484, 8.832, 14.92]]}, "structure_after_r2SCAN": {"cell_angstrom": [10.5, 10.5, 29.0], "elements": "O Si Si O Si Si O O O O O O O O Si Si O Si O O Si O Si O O O O O O O O O Si Si Si Si O Si O O O O O O O O O Si Si Si O O Si O Si Si Si O O Si O Si O O O O O O O O Si O O O O Hf O Hf Hf O O Hf O O Hf O O O O O O O O O Hf O O O O Hf Hf O Hf Hf Hf O O Hf O Hf O O Hf Hf Hf O Hf O Hf Hf O Hf O O O O O O O O O O O O Hf O O Hf O O Hf Hf O O O O O V V O Be Be O O Be O Be V O O O O O V O O", "tags": "0011110101001001111010101000011110000011100111111000010001011110000010012121122121112112222211121212122112222122222112121111111221211112222112121111111111111111111111", "positions_angstrom": [[3.792, 8.636, 7.783], [7.759, 6.128, 6.05], [9.774, 1.092, 9.52], [5.175, 9.7, 12.252], [-0.006, 8.722, 9.054], [1.346, 8.872, 11.953], [2.529, 9.743, 5.854], [3.938, 5.298, 9.944], [0.84, 8.974, 7.658], [9.648, 7.354, 9.078], [9.82, 1.981, 8.186], [0.315, 0.647, 6.166], [0.828, 8.664, 10.444], [5.934, 2.507, 5.76], [5.158, 8.145, 8.525], [5.817, 0.653, 11.963], [7.943, 3.498, 11.952], [3.215, 1.076, 9.221], [4.621, 1.679, 12.302], [5.305, 6.587, 8.142], [0.767, 1.366, 12.077], [7.894, 6.068, 7.661], [4.681, 5.334, 11.382], [7.062, 10.428, 5.714], [6.5, 3.11, 9.735], [6.581, 5.103, 5.602], [7.075, 1.338, 7.912], [5.059, 8.904, 5.477], [7.426, 7.683, 5.641], [4.985, 8.293, 10.104], [2.897, 8.473, 11.947], [6.135, 0.623, 10.375], [7.365, 4.195, 10.592], [0.003, 4.905, 6.189], [1.467, 10.311, 6.939], [2.9, 5.617, 5.983], [6.392, 8.9, 7.782], [5.436, 4.038, 6.068], [3.969, 4.074, 12.125], [4.546, 6.546, 12.379], [8.571, 1.517, 10.489], [0.161, 3.307, 6.036], [8.515, 2.015, 5.863], [6.274, 5.267, 11.042], [1.112, 10.361, 12.524], [0.591, 1.336, 10.451], [3.092, 2.39, 10.185], [8.401, 1.953, 12.042], [6.09, 1.657, 9.132], [7.073, 1.446, 6.294], [10.377, 5.223, 7.788], [4.625, 1.343, 8.491], [3.629, 8.592, 6.147], [8.623, 4.916, 9.841], [6.535, 8.962, 6.143], [9.963, 1.967, 6.566], [4.356, 5.309, 8.407], [1.987, 2.334, 12.51], [9.2, 5.596, 5.468], [3.412, 2.617, 11.77], [3.334, 10.315, 10.248], [4.106, 9.168, 11.142], [9.551, 10.035, 9.155], [1.372, 5.433, 5.515], [4.016, 4.548, 5.396], [2.956, 5.472, 7.609], [5.168, 4.098, 7.683], [2.117, 0.875, 8.013], [4.567, 1.077, 17.426], [3.246, 7.139, 5.576], [9.157, 5.873, 8.641], [7.219, 1.039, 12.712], [3.843, 8.106, 23.532], [-0.313, 7.215, 18.898], [0.346, 10.92, 23.487], [5.581, 10.892, 19.302], [3.838, 9.697, 19.795], [0.345, 4.3, 21.997], [3.846, 9.552, 22.01], [3.703, 9.1, 16.221], [5.597, 5.715, 21.515], [2.179, 5.995, 19.418], [4.838, 6.373, 17.521], [0.378, 4.708, 19.866], [3.844, 4.299, 21.999], [9.072, 9.76, 17.775], [9.336, 1.988, 17.752], [5.597, 10.965, 21.525], [0.344, 5.666, 23.472], [7.343, 10.919, 23.486], [7.347, 5.666, 23.472], [2.095, 5.714, 21.516], [7.288, 4.638, 19.967], [1.844, 10.446, 17.721], [2.038, 0.946, 19.509], [7.342, 2.862, 23.528], [7.291, 1.448, 16.09], [7.342, 8.106, 23.53], [7.241, 7.094, 19.156], [5.594, 6.962, 23.102], [7.606, 3.03, 17.263], [3.843, 2.86, 23.53], [0.345, 9.553, 22.012], [0.259, 3.378, 18.181], [7.719, 10.089, 16.113], [2.096, 3.185, 21.714], [9.095, 8.439, 21.72], [7.345, 9.553, 22.01], [9.094, 10.966, 21.53], [5.623, 5.748, 19.318], [5.594, 8.439, 21.719], [2.094, 10.966, 21.527], [9.094, 6.96, 23.102], [9.093, 1.718, 23.111], [2.094, 6.961, 23.102], [0.365, 9.891, 19.806], [8.913, 5.811, 19.426], [0.345, 2.862, 23.526], [9.067, 0.685, 19.324], [5.594, 1.714, 23.108], [2.174, 7.87, 18.654], [0.459, 8.769, 18.018], [2.148, 2.544, 18.189], [2.772, 0.98, 15.269], [6.314, 9.299, 17.743], [5.883, 3.943, 17.96], [7.368, 9.729, 19.924], [9.094, 3.187, 21.716], [3.849, 10.918, 23.484], [4.691, 6.468, 15.066], [3.846, 5.665, 23.472], [4.024, 6.993, 19.915], [7.275, 6.922, 16.308], [0.263, 1.918, 19.74], [5.37, 7.99, 16.219], [9.095, 5.714, 21.514], [5.593, 3.186, 21.715], [7.343, 4.301, 21.997], [2.095, 8.44, 21.72], [3.75, 4.524, 19.625], [4.089, 3.064, 18.151], [2.094, 1.716, 23.109], [9.474, 6.464, 14.768], [0.345, 8.106, 23.531], [1.566, 5.219, 17.658], [7.623, 4.259, 15.613], [9.028, 4.523, 17.91], [1.878, 4.557, 16.012], [3.233, 10.697, 16.558], [6.847, 6.144, 13.763], [4.462, 5.531, 16.256], [7.212, 8.606, 18.847], [1.692, 5.617, 14.851], [0.651, 3.392, 16.084], [5.285, 6.427, 13.651], [0.559, 7.981, 13.087], [3.465, 8.281, 19.358], [-0.242, 8.001, 14.643], [0.696, 8.218, 16.039], [6.358, 9.214, 15.072], [4.057, 1.764, 19.747], [9.846, 1.792, 12.762], [3.658, 4.18, 16.34], [7.803, 5.88, 15.099], [7.15, 1.619, 18.987], [9.143, 9.256, 14.799]]}, "run_times": ["melt and quench of 2 cells with the learned potential PET-MAD, 64 runs (166 atoms): 1,975 to 5,824 s each on 4 vCPUs (AMD EPYC, Intel Xeon).", "r²SCAN relaxation, 127 runs (166 atoms): 112 to 1,187 s each on 16 vCPUs (AMD EPYC, Intel Xeon).", "HSE06 single point, 4 runs (166 atoms): 580 to 856 s each on 16 vCPUs (AMD EPYC, Intel Xeon)."]}